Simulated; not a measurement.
{"formula": "NaLi3Pb2O6", "space_group": "C2/m", "property": "refractive index and optical absorption", "method": {"name": "r²SCAN by independent particles, moved to HSE06's gap, without excitons, local fields, phonons or spin–orbit coupling", "program": "dft", "known_error": "In our tests on 54 crystals with direct gaps over 1.2 eV, it missed the refractive index measured below the gap by 3% on average, while Abbe numbers were about a quarter too high, and absorption near the edge was often only half the measured."}, "notes": ["If p, d or f levels of Pb form a band edge, spin–orbit coupling mixes them, which can brighten a weak or forbidden transition, though not one that parity forbids, and can shrink the spread between polarisations.", "The onsets share the error of HSE06's gap. In our tests on 150 semiconductors to which it gave 1 to 4 eV, HSE06 missed the measured gap by 0.3 eV on average, and was up to about 1 eV too narrow in ionic ones.", "The remaining notes are on the crystal's structure and ground state.", "The gap in r²SCAN is typically 20 to 30% too narrow, by our tests."], "values": {"refractive_index_at_long_wavelengths": 2.02, "electronic_permittivity": 4.1, "refractive_index_at_589_nm": 2.11, "refractive_index_at_589_nm_by_polarisation": {"nearly perpendicular to the ab plane": 2.07, "along b": 2.11, "at 5° from a": 2.13}, "birefringence_at_long_wavelengths": 0.055, "birefringence_at_589_nm": 0.057, "abbe_number": 16, "onset_of_direct_absorption_at_1_per_μm_eV": 3.22, "onset_above_band_gap_eV": 0.36, "onset_of_direct_absorption_at_10_per_μm_eV": 3.69, "direct_absorption_at_589_nm_per_μm": 0, "efficiency_of_an_ideal_solar_cell_0.5_μm_thick_by_direct_absorption_percent": 2.9}, "structure": {"cell": {"a": 5.511, "b": 9.666, "c": 5.499, "beta": 109.92}, "sites": [["Na", "2a", 0, 0, 0], ["Li", "2d", 0, 0.5, 0.5], ["Li", "4g", 0, 0.3331, 0], ["Pb", "4h", 0, 0.1666, 0.5], ["O", "4i", 0.2485, 0, 0.7229], ["O", "8j", 0.2447, 0.1789, 0.2577]], "relaxed_in": "r²SCAN", "starting_structure": "a calculated one from the Open Quantum Materials Database"}, "ground_state": {"method": "r²SCAN", "program": "dft", "energy_above_hull_meV_per_atom": 16, "magnetic_order": "none"}, "notes_on_the_results": {"notes": ["Every transition is moved up by 0.84 eV, which makes the least direct gap 2.98 eV, as in HSE06. The band gap in HSE06 is 2.85 eV, and without phonons nothing is absorbed between the two.", "The transition across r²SCAN's least direct gap, at Γ, is forbidden or nearly so: its Kane energy 2|p|²/m is under 0.01 eV. The first transition at that point whose mean Kane energy is 1 eV or more lies 0.38 eV higher.", "Some polarisation reaches 1 per μm at 3.06 eV, and at 3.35 eV all of them do, a spread of 0.28 eV. The first polarisation lies at 39° from c and the last along a, 70° apart.", "Up to 10 eV, the mean ε₂, smoothed by 0.1 eV, has peaks of 3.1 at 4.8 eV, 3.3 at 6.0 eV and 6.5 at 8.7 eV.", "Sunlight (AM1.5G) offers 2.7 mA/cm² above the band gap of 2.85 eV, of which a film 500 nm thick on a mirror, with no reflection at its front, absorbs 1.2 by direct transitions. With only the radiative loss of a perfect absorber with that gap, a film's efficiency would be 2.9%."]}, "run_times": {"this_property": ["HSE06 single point with band energies (12 atoms, 80 k-points, bands at 5 k-points): 22 s on 16 vCPUs (AMD EPYC).", "r²SCAN single point with independent-particle optics (12 atoms, 5×5×5 k-mesh, 74 bands, k·p interpolation between the k-points): 24 s on 4 vCPUs (AMD EPYC).", "r²SCAN single point with independent-particle optics (12 atoms, 5×5×5 k-mesh, 1 k-point for the optics, 17 empty bands): 7 s on 4 vCPUs (AMD EPYC).", "Together these used 7.9 vCPU-minutes."]}}